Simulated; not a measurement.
{"material": "amorphous SiO₂/largely crystalline HfO₂ with an oxide layer of 75% U and 25% Be", "family": "dipole layers between amorphous silica and largely crystalline hafnia", "design": {"dopant": "Be", "codopant": "U", "share": 75}, "added_cations_1e14_per_cm2": {"Be": 1.81, "U": 5.44}, "method": "Learned potentials made this structure. NEP89 quenched the two films, and PET-MAD relaxed them, and then, with every mass set to 25 u, melted the middle of the stack at 5000 K, held it at 3200 K for 4.5 ps, cooled it to 1400 K in 9 ps and then to 100 K, and relaxed it. r²SCAN at 500 eV (PAW, Γ point, dipole correction) then relaxed it for up to 12 steps, towards 0.12 eV/Å. Atoms tagged 0 stayed where the potentials put them, and those tagged 2 moved as one body. The undoped stacks' and crystalline oxides' values were calculated beforehand in the DFT code, with the same PAW files. A threshold shift is the vacuum step of a blank, which is the same stack with a layer of HfO₂, less this stack's.", "check_against_measurements": "This method missed its check: for six elements, differences between mean shifts were 0.32 V off, where 0.25 was allowed and predicting no change gives 0.44. That supports a large change's direction, and not its size. The other quantities are unchecked. No measured shift was compared for Be. No measured shift was compared for U.", "limits": "There is no silicon channel, gate metal or fixed charge, and the layer was put at the interface by hand. The potentials have no explicit long-range electrostatics. PET-MAD's energies favour large dipoles more than r²SCAN's do, so it probably exaggerates differences between layers. The slab's free faces can set its gap. The melt's height is fixed by an assumed volume for each oxide, which the added thickness mostly repeats.", "note": "This is one small glass. Its step scatters from glass to glass by 0.6 to 1.2 V, depending on the layer, so only the mean of many is a prediction. A state's shares are as the DFT code divides it among the atoms, and another division would give other shares.", "zero_of_the_shifts": "The blank only adds HfO₂ to HfO₂, which should shift nothing, yet its vacuum step lies 0.26 ± 0.05 V from that of the stack with no layer, for an unknown cause. So the zero of these shifts is unsure by about that much, and those from the blank were mostly more negative than the measured ones. This layer's mean shift is negative from the blank and positive from the stack with no layer, so the calculation doesn't show which way it moves a threshold.", "threshold_shift_of_all_cells_V": {"mean": -0.044, "standard_error": 0.062, "cells": 123, "mean_from_the_stack_with_no_layer": 0.228}, "r2SCAN": {"vacuum_step_hafnia_less_silica_eV": -2.315, "slab_gap_eV": 1.312, "highest_filled_state_shares": {"O": 0.96, "Si": 0.03, "Hf": 0.0, "U": 0.01, "Be": 0.0}, "lowest_empty_state_shares": {"O": 0.12, "Si": 0.0, "Hf": 0.01, "U": 0.87, "Be": 0.0}, "threshold_shift_V": 0.745, "largest_force_left_eV_per_angstrom": 0.094, "dopants": {"Be": {"effective_coordination_number": 3.71, "oxygen_bond_angstrom": 1.618, "share_of_its_oxygens_on_Si": 0.14, "share_of_its_oxygens_on_Hf": 0.86}, "U": {"effective_coordination_number": 4.64, "oxygen_bond_angstrom": 2.034, "share_of_its_oxygens_on_Si": 0.11, "share_of_its_oxygens_on_Hf": 0.68}}, "Si_O_Si_bridges": 44, "oxygens_on_one_Si": 8, "O_O_bonds": 0}, "structure_from_the_learned_potentials": {"cell_angstrom": [10.5, 10.5, 30.0], "elements": "O Si Si O O Si Si O O Si O O O O O O Si Si O O O O O Si O O O O O Si O O Si Si Si O O O O O Si O Si O O Si O Si O O O O O O Si Si Si O Si O Si O O O O O Si Si Si O O O O O O O Hf O O Hf Hf O Hf O Hf O O Hf O O O Hf O O Hf O Hf O O Hf O O O O Hf O O O Hf Hf O O O Hf O Hf O Hf O O O Hf O Hf O Hf O O O Hf O O Hf O O Hf O Hf O O O Hf O O O O O U O O O U U O O Be O O O O O U O O O O U Be O O O U", "tags": "0111011010010010000011001111000001011000110100110100011000110100110110001221211212112121121222211112112222122112222121112112211212111221221121221111111111111111111111111111", "positions_angstrom": [[3.617, 1.126, 7.544], [10.316, 1.904, 11.747], [5.042, 9.593, 15.21], [7.76, 0.994, 10.187], [2.63, 7.328, 5.718], [7.169, 5.948, 11.9], [2.815, 1.598, 11.691], [6.095, 4.151, 5.955], [8.33, 5.41, 10.892], [1.507, 3.139, 6.341], [9.418, 0.23, 6.172], [9.034, 2.888, 11.38], [2.141, 4.634, 6.102], [0.182, 6.115, 6.164], [6.287, 3.042, 10.344], [10.441, 2.784, 6.008], [6.279, 2.517, 6.145], [1.749, 6.162, 6.494], [7.219, 9.412, 7.023], [8.988, 1.961, 8.095], [1.773, 8.247, 10.097], [5.568, 4.126, 18.204], [2.459, 2.173, 5.444], [8.832, 9.543, 7.124], [0.681, 2.788, 18.373], [4.484, 8.622, 11.243], [8.751, 7.948, 10.519], [8.871, 3.675, 16.537], [9.32, 8.074, 6.728], [2.61, 7.685, 8.813], [4.846, 8.746, 6.485], [6.202, 2.205, 7.744], [6.778, 5.261, 6.945], [3.458, 9.067, 12.46], [9.443, 6.507, 7.1], [10.362, 0.984, 10.383], [6.278, 10.367, 14.585], [1.699, 2.822, 7.936], [9.465, 6.393, 8.731], [7.808, 2.2, 5.693], [8.758, 8.379, 12.085], [5.923, 6.476, 10.984], [3.26, 8.761, 6.261], [3.995, 2.289, 12.576], [5.09, 1.649, 5.428], [9.194, 1.832, 6.47], [2.998, 1.66, 10.061], [1.081, 7.743, 11.518], [9.324, 9.931, 8.623], [6.682, 4.686, 12.78], [3.969, 6.852, 9.127], [2.619, 8.9, 7.739], [6.53, 4.688, 8.445], [7.726, 6.35, 17.194], [7.493, 2.282, 11.164], [3.077, 2.262, 8.572], [6.088, 8.315, 7.391], [6.265, 6.781, 6.9], [9.388, 6.464, 10.298], [4.072, 9.195, 13.956], [3.602, 1.123, 5.914], [8.745, 9.256, 15.139], [8.343, 5.433, 6.601], [1.749, 6.509, 8.101], [8.081, 9.771, 12.371], [2.34, 7.867, 12.534], [5.746, 3.326, 8.822], [9.127, 0.864, 9.331], [5.103, 7.571, 10.154], [5.972, 8.356, 9.024], [3.092, 10.142, 5.411], [4.138, 3.494, 8.672], [6.564, 9.961, 20.776], [0.164, 7.907, 22.566], [0.213, 9.658, 24.52], [4.309, 6.976, 18.189], [1.579, 9.656, 23.045], [4.551, 0.142, 16.387], [7.84, 7.179, 12.762], [6.827, 2.65, 23.064], [0.58, 7.89, 20.49], [5.416, 0.905, 22.575], [8.091, 6.423, 19.229], [6.152, 5.307, 15.33], [9.419, 4.401, 24.156], [1.558, 7.554, 18.796], [8.271, 9.654, 24.586], [3.22, 10.399, 18.016], [2.72, 8.833, 16.819], [7.939, 4.4, 22.777], [1.077, 0.034, 18.147], [6.827, 6.151, 23.064], [3.014, 9.655, 24.58], [8.273, 6.154, 24.586], [1.578, 2.656, 23.043], [4.167, 9.34, 19.684], [5.16, 7.686, 20.186], [3.288, 1.928, 17.619], [0.692, 10.378, 15.211], [6.831, 9.652, 23.059], [1.121, 9.731, 20.899], [1.477, 6.09, 20.954], [5.457, 2.65, 24.536], [5.412, 4.399, 22.577], [1.577, 6.157, 23.045], [2.693, 7.907, 22.761], [3.56, 6.279, 15.829], [7.942, 7.902, 22.772], [9.417, 7.903, 24.155], [5.95, 4.215, 20.265], [6.722, 6.149, 20.88], [5.413, 7.896, 22.577], [8.272, 2.65, 24.589], [9.42, 0.903, 24.154], [5.458, 6.148, 24.536], [2.034, 3.249, 16.673], [0.162, 4.405, 22.564], [4.788, 0.886, 20.579], [6.527, 2.526, 15.447], [4.152, 3.048, 20.446], [0.215, 2.656, 24.521], [7.936, 0.494, 13.865], [9.285, 1.49, 19.762], [4.16, 4.404, 24.158], [5.457, 9.652, 24.527], [5.283, 2.363, 17.102], [5.532, 8.188, 15.92], [2.696, 0.904, 22.759], [6.554, 2.376, 20.865], [4.161, 7.903, 24.158], [9.261, 7.759, 19.988], [5.547, 0.968, 18.741], [0.87, 1.08, 19.907], [2.692, 4.408, 22.762], [0.213, 6.154, 24.522], [7.586, 0.502, 19.264], [0.167, 0.91, 22.564], [4.162, 0.903, 24.156], [4.036, 3.35, 15.74], [0.152, 7.557, 16.503], [7.944, 0.902, 22.769], [9.196, 3.244, 18.488], [3.015, 2.655, 24.572], [3.015, 6.157, 24.577], [9.013, 1.286, 15.536], [0.34, 6.349, 11.049], [1.452, 2.823, 20.925], [9.594, 5.676, 16.199], [7.611, 1.999, 17.783], [1.007, 2.432, 15.338], [6.568, 7.709, 18.877], [2.626, 4.422, 20.244], [5.569, 6.316, 16.779], [9.911, 1.28, 13.204], [2.597, 4.812, 18.308], [0.033, 1.445, 14.689], [10.383, 8.495, 12.357], [6.985, 1.913, 12.669], [4.06, 4.868, 13.392], [7.953, 4.378, 19.613], [9.388, 5.691, 14.429], [2.246, 6.913, 17.087], [1.37, 2.348, 11.952], [2.785, 0.002, 12.068], [9.828, 5.411, 18.215], [1.188, 5.124, 16.233], [5.22, 3.584, 13.848], [8.014, 2.363, 16.169], [4.246, 5.742, 20.43], [2.891, 0.885, 19.892], [8.593, 9.792, 18.021], [9.971, 9.817, 16.502]]}, "structure_after_r2SCAN": {"cell_angstrom": [10.5, 10.5, 30.0], "elements": "O Si Si O O Si Si O O Si O O O O O O Si Si O O O O O Si O O O O O Si O O Si Si Si O O O O O Si O Si O O Si O Si O O O O O O Si Si Si O Si O Si O O O O O Si Si Si O O O O O O O Hf O O Hf Hf O Hf O Hf O O Hf O O O Hf O O Hf O Hf O O Hf O O O O Hf O O O Hf Hf O O O Hf O Hf O Hf O O O Hf O Hf O Hf O O O Hf O O Hf O O Hf O Hf O O O Hf O O O O O U O O O U U O O Be O O O O O U O O O O U Be O O O U", "tags": "0111011010010010000011001111000001011000110100110100011000110100110110001221211212112121121222211112112222122112222121112112211212111221221121221111111111111111111111111111", "positions_angstrom": [[3.617, 1.126, 7.544], [10.23, 1.909, 11.709], [4.825, 9.696, 15.065], [7.717, 1.008, 10.147], [2.63, 7.328, 5.718], [7.131, 5.963, 11.9], [2.671, 1.523, 11.642], [6.095, 4.151, 5.955], [8.256, 5.388, 10.879], [1.507, 3.139, 6.341], [9.418, 0.23, 6.172], [8.974, 2.917, 11.336], [2.141, 4.634, 6.102], [0.182, 6.115, 6.164], [6.232, 3.076, 10.358], [10.441, 2.784, 6.008], [6.279, 2.517, 6.145], [1.749, 6.162, 6.494], [7.219, 9.412, 7.023], [8.988, 1.961, 8.095], [1.716, 8.236, 10.07], [5.2, 4.179, 17.962], [2.459, 2.173, 5.444], [8.832, 9.543, 7.124], [0.458, 3.044, 18.242], [4.392, 8.644, 11.182], [8.646, 7.902, 10.488], [8.596, 3.684, 16.284], [9.32, 8.074, 6.728], [2.61, 7.685, 8.813], [4.846, 8.746, 6.485], [6.202, 2.205, 7.744], [6.778, 5.261, 6.945], [3.314, 9.04, 12.348], [9.443, 6.507, 7.1], [10.312, 0.984, 10.371], [6.071, 10.476, 14.488], [1.699, 2.822, 7.936], [9.465, 6.393, 8.731], [7.808, 2.2, 5.693], [8.682, 8.379, 12.029], [5.883, 6.527, 11.028], [3.26, 8.761, 6.261], [3.873, 2.106, 12.581], [5.09, 1.649, 5.428], [9.194, 1.832, 6.47], [2.945, 1.658, 10.053], [0.991, 7.745, 11.465], [9.324, 9.931, 8.623], [6.642, 4.72, 12.806], [3.969, 6.852, 9.127], [2.619, 8.9, 7.739], [6.53, 4.688, 8.445], [7.398, 6.39, 16.851], [7.454, 2.301, 11.099], [3.077, 2.262, 8.572], [6.088, 8.315, 7.391], [6.265, 6.781, 6.9], [9.32, 6.432, 10.28], [3.914, 9.213, 13.833], [3.602, 1.123, 5.914], [8.461, 9.245, 14.975], [8.343, 5.433, 6.601], [1.749, 6.509, 8.101], [7.907, 9.735, 12.254], [2.241, 7.812, 12.495], [5.746, 3.326, 8.822], [9.095, 0.861, 9.302], [5.08, 7.588, 10.135], [5.972, 8.356, 9.024], [3.092, 10.142, 5.411], [4.138, 3.494, 8.672], [6.166, 9.964, 20.471], [-0.312, 7.844, 22.263], [-0.263, 9.595, 24.218], [3.78, 7.032, 17.968], [1.103, 9.593, 22.743], [4.21, 0.262, 16.154], [7.838, 7.166, 12.784], [6.352, 2.586, 22.762], [0.11, 7.791, 20.188], [4.94, 0.841, 22.273], [7.682, 6.357, 18.915], [5.712, 5.411, 15.092], [8.943, 4.337, 23.854], [1.054, 7.681, 18.457], [7.796, 9.591, 24.283], [2.84, 10.48, 17.737], [2.341, 8.937, 16.513], [7.463, 4.336, 22.475], [0.658, 0.14, 17.881], [6.352, 6.087, 22.761], [2.538, 9.591, 24.278], [7.797, 6.091, 24.283], [1.102, 2.592, 22.74], [3.787, 9.352, 19.392], [4.651, 7.593, 19.85], [2.952, 2.022, 17.403], [0.389, 10.386, 15.094], [6.355, 9.588, 22.757], [0.668, 9.64, 20.602], [1.007, 5.996, 20.61], [4.982, 2.587, 24.234], [4.936, 4.336, 22.275], [1.102, 6.093, 22.743], [2.218, 7.844, 22.459], [3.267, 6.473, 15.537], [7.466, 7.838, 22.47], [8.942, 7.839, 23.853], [5.503, 4.194, 20.007], [6.235, 6.13, 20.567], [4.937, 7.832, 22.275], [7.796, 2.586, 24.287], [8.944, 0.84, 23.852], [4.982, 6.085, 24.234], [1.81, 3.354, 16.367], [-0.314, 4.342, 22.262], [4.376, 0.828, 20.292], [6.26, 2.609, 15.231], [3.707, 3.016, 20.112], [-0.261, 2.592, 24.219], [7.756, 0.473, 13.715], [8.953, 1.576, 19.49], [3.685, 4.34, 23.856], [4.981, 9.589, 24.224], [4.962, 2.413, 16.866], [5.306, 8.333, 15.847], [2.22, 0.841, 22.457], [6.13, 2.333, 20.569], [3.685, 7.84, 23.856], [8.781, 7.724, 19.711], [5.16, 0.997, 18.472], [0.453, 0.994, 19.737], [2.216, 4.345, 22.459], [-0.262, 6.091, 24.22], [7.196, 0.607, 19.056], [-0.309, 0.846, 22.261], [3.686, 0.839, 23.854], [3.755, 3.437, 15.487], [-0.209, 7.568, 16.11], [7.469, 0.839, 22.467], [8.908, 3.335, 18.264], [2.539, 2.592, 24.27], [2.539, 6.094, 24.275], [8.752, 1.27, 15.444], [0.25, 6.342, 11.07], [1.047, 2.746, 20.681], [9.227, 5.673, 15.846], [7.241, 2.088, 17.558], [0.744, 2.446, 15.155], [6.064, 7.534, 18.507], [2.125, 4.31, 19.826], [5.203, 6.416, 16.553], [9.735, 1.237, 13.11], [2.346, 4.893, 17.978], [-0.208, 1.417, 14.583], [10.301, 8.554, 12.274], [6.875, 1.942, 12.583], [4.0, 4.728, 12.861], [7.557, 4.353, 19.365], [9.315, 5.33, 14.099], [1.84, 7.029, 16.756], [1.278, 2.333, 11.964], [2.561, -0.071, 11.966], [9.43, 5.449, 17.97], [0.864, 5.217, 15.987], [5.093, 3.532, 13.598], [7.719, 2.377, 16.0], [3.733, 5.652, 20.157], [2.465, 0.859, 19.612], [8.192, 9.872, 17.838], [9.642, 9.818, 16.364]]}, "run_times": ["melt and quench of 2 cells with the learned potential PET-MAD, 64 runs (172 atoms): 2,895 to 4,950 s each on 4 vCPUs (AMD EPYC, Intel Xeon).", "r²SCAN relaxation, 128 runs (172 atoms): 465 to 4,455 s each on 16 vCPUs (AMD EPYC, Intel Xeon).", "HSE06 single point, 4 runs (172 atoms): 569 to 924 s each on 16 vCPUs (AMD EPYC)."]}